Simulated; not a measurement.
{"formula": "HgCdSe2", "space_group": "P3m1", "property": "effective masses", "method": {"name": "r²SCAN+rVV10 without spin–orbit coupling or phonons, as the bare bands' conductivity masses, averaged over each edge's carriers at 300 K", "program": "The DFT code and BoltzTraP2 26.3.1", "known_error": "Our tests don't cover masses that fail their checks, or that are from a gap under 0.1 eV."}, "notes": ["Carrier masses, by BoltzTraP2 on the DFT code's bands in r²SCAN+rVV10 without spin–orbit coupling, whose gap is 0.10 eV. They are averaged over the carriers in all of a band edge's valleys at 300 K, with one relaxation time. The figures in these notes are only a guide, and aren't given as values."], "caution": "Some of these results are doubtful; see the notes after them.", "values": {"electron_mass_mₑ": null, "hole_mass_mₑ": null}, "structure": {"cell": {"a": 4.332, "c": 7.069}, "sites": [["Hg", "1a", 0, 0, 0], ["Cd", "1b", "1/3", "2/3", 0.4972], ["Se", "1a", 0, 0, 0.3769], ["Se", "1b", "1/3", "2/3", 0.8725]], "relaxed_in": "r²SCAN+rVV10", "starting_structure": "a calculated one from the Open Quantum Materials Database"}, "ground_state": {"method": "r²SCAN+rVV10", "program": "dft", "energy_above_hull_meV_per_atom": 18, "magnetic_order": "none"}, "notes_on_the_results": {"notes": ["Electrons, whose edge lies at Γ: 0.026 mₑ in the ab plane and 0.037 along c, with a harmonic mean of 0.029. Their density-of-states mass, with all bands and valleys, is 0.023 mₑ. At the edge's own wavevector, the next band lies 1.89 eV higher. Among the states within 0.1 eV of the edge, that vertical distance falls to about 1.80 eV.", "Holes, whose edge lies at Γ: 0.76 mₑ in the ab plane and 1.37 along c, with a harmonic mean of 0.89. Their density-of-states mass, with all bands and valleys, is 1.37 mₑ. Two bands meet at the edge.", "With a gap under 0.1 eV the masses are unsure, since a slight error in the levels could close it, or change a light mass greatly.", "The remaining notes are on the crystal's structure and ground state.", "In r²SCAN+rVV10, a gap as narrow as this crystal's is often half the real one, or less."]}, "run_times": {"this_property": ["r²SCAN+rVV10 single point with band energies, 4 runs (4 atoms, 450 k-points): from 13 s (bands at 54 k-points) to 15 s (bands at 117 k-points) on 4 vCPUs (AMD EPYC), summing to 57 s.", "r²SCAN+rVV10 single point with band energies, 2 runs (4 atoms, 450 k-points, bands at 320 k-points): 6 to 7 s each on 16 vCPUs (AMD EPYC).", "BoltzTraP2, band interpolation and Boltzmann transport (4 atoms, 4 bands, 315 irreducible k-points): 17 s on 4 vCPUs (AMD EPYC).", "Together these used 8.4 vCPU-minutes."]}}